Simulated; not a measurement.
{"formula": "C16H19NO4", "space_group": "P2_1", "property": "electric field gradients and quadrupole couplings", "method": {"name": "r²SCAN+rVV10", "program": "dft", "known_error": "In our tests on 74 crystals, 83 quadrupole couplings of various elements lay typically 10% from the measured ones, and within 25% four times in five, though small ones can be far off."}, "notes": ["The gradients are for atoms at rest. Vzz is the tensor's principal value of largest size. A coupling is the size of eQVzz/h, for the isotope's tabulated quadrupole moment Q (Stone, IAEA, INDC(NDS)-0833, 2021). A site's number counts its element's sites in the structure's order.", "Our tests had no ²H, and no ¹⁴N in a molecule. Where water or a CH₃, NH₃ or NH₄ group turns, a measured coupling is an average, and can be far smaller.", "The remaining notes are on the crystal's structure and ground state.", "In a crystal of molecules, the gap in r²SCAN+rVV10 was typically 35 to 45% narrower than by G₀W₀ in our tests."], "caution": "Some of these results are doubtful; see the notes after them.", "values": {"sites": {"C1": {"Vzz_1e21_V_per_m2": 4.61, "asymmetry": 0.26}, "C2": {"Vzz_1e21_V_per_m2": 1.7, "asymmetry": 0.45}, "C3": {"Vzz_1e21_V_per_m2": -0.71, "asymmetry": 0.82}, "C4": {"Vzz_1e21_V_per_m2": 1.18, "asymmetry": 0.44}, "C5": {"Vzz_1e21_V_per_m2": 0.71, "asymmetry": 0.76}, "C6": {"Vzz_1e21_V_per_m2": -3.18, "asymmetry": 0.95}, "C7": {"Vzz_1e21_V_per_m2": -0.66, "asymmetry": 0.72}, "C8": {"Vzz_1e21_V_per_m2": 0.67, "asymmetry": 0.42}, "C9": {"Vzz_1e21_V_per_m2": 3.23, "asymmetry": 0.7}, "C10": {"Vzz_1e21_V_per_m2": -1.26, "asymmetry": 0.47}, "C11": {"Vzz_1e21_V_per_m2": -3.63, "asymmetry": 0.84}, "C12": {"Vzz_1e21_V_per_m2": -0.69, "asymmetry": 0.67}, "C13": {"Vzz_1e21_V_per_m2": 1.93, "asymmetry": 0.17}, "C14": {"Vzz_1e21_V_per_m2": 4.23, "asymmetry": 0.23}, "C15": {"Vzz_1e21_V_per_m2": 1.08, "asymmetry": 0.75}, "C16": {"Vzz_1e21_V_per_m2": 0.84, "asymmetry": 0.88}, "H1": {"Vzz_1e21_V_per_m2": 2.66, "asymmetry": 0.04, "isotope": "2H", "quadrupole_coupling_size_MHz": 0.184, "highest_NQR_line_MHz": 0.139}, "H2": {"Vzz_1e21_V_per_m2": 2.74, "asymmetry": 0.03, "isotope": "2H", "quadrupole_coupling_size_MHz": 0.189, "highest_NQR_line_MHz": 0.143}, "H3": {"Vzz_1e21_V_per_m2": 2.62, "asymmetry": 0.03, "isotope": "2H", "quadrupole_coupling_size_MHz": 0.181, "highest_NQR_line_MHz": 0.137}, "H4": {"Vzz_1e21_V_per_m2": 3.01, "asymmetry": 0.05, "isotope": "2H", "quadrupole_coupling_size_MHz": 0.208, "highest_NQR_line_MHz": 0.159}, "H5": {"Vzz_1e21_V_per_m2": 2.79, "asymmetry": 0.03, "isotope": "2H", "quadrupole_coupling_size_MHz": 0.193, "highest_NQR_line_MHz": 0.146}, "H6": {"Vzz_1e21_V_per_m2": 2.76, "asymmetry": 0.03, "isotope": "2H", "quadrupole_coupling_size_MHz": 0.191, "highest_NQR_line_MHz": 0.144}, "H7": {"Vzz_1e21_V_per_m2": 2.97, "asymmetry": 0.11, "isotope": "2H", "quadrupole_coupling_size_MHz": 0.206, "highest_NQR_line_MHz": 0.16}, "H8": {"Vzz_1e21_V_per_m2": 2.75, "asymmetry": 0.02, "isotope": "2H", "quadrupole_coupling_size_MHz": 0.19, "highest_NQR_line_MHz": 0.143}, "H9": {"Vzz_1e21_V_per_m2": 2.79, "asymmetry": 0.03, "isotope": "2H", "quadrupole_coupling_size_MHz": 0.193, "highest_NQR_line_MHz": 0.146}, "H10": {"Vzz_1e21_V_per_m2": 2.65, "asymmetry": 0.05, "isotope": "2H", "quadrupole_coupling_size_MHz": 0.183, "highest_NQR_line_MHz": 0.139}, "H11": {"Vzz_1e21_V_per_m2": 2.8, "asymmetry": 0.03, "isotope": "2H", "quadrupole_coupling_size_MHz": 0.193, "highest_NQR_line_MHz": 0.146}, "H12": {"Vzz_1e21_V_per_m2": 2.64, "asymmetry": 0.04, "isotope": "2H", "quadrupole_coupling_size_MHz": 0.183, "highest_NQR_line_MHz": 0.139}, "H13": {"Vzz_1e21_V_per_m2": 3.08, "asymmetry": 0.19, "isotope": "2H", "quadrupole_coupling_size_MHz": 0.213, "highest_NQR_line_MHz": 0.17}, "H14": {"Vzz_1e21_V_per_m2": 2.8, "asymmetry": 0.03, "isotope": "2H", "quadrupole_coupling_size_MHz": 0.194, "highest_NQR_line_MHz": 0.147}, "H15": {"Vzz_1e21_V_per_m2": 2.79, "asymmetry": 0.03, "isotope": "2H", "quadrupole_coupling_size_MHz": 0.193, "highest_NQR_line_MHz": 0.146}, "H16": {"Vzz_1e21_V_per_m2": 2.76, "asymmetry": 0.04, "isotope": "2H", "quadrupole_coupling_size_MHz": 0.191, "highest_NQR_line_MHz": 0.145}, "H17": {"Vzz_1e21_V_per_m2": 2.76, "asymmetry": 0.03, "isotope": "2H", "quadrupole_coupling_size_MHz": 0.19, "highest_NQR_line_MHz": 0.144}, "H18": {"Vzz_1e21_V_per_m2": 2.81, "asymmetry": 0.03, "isotope": "2H", "quadrupole_coupling_size_MHz": 0.194, "highest_NQR_line_MHz": 0.147}, "H19": {"Vzz_1e21_V_per_m2": 2.83, "asymmetry": 0.03, "isotope": "2H", "quadrupole_coupling_size_MHz": 0.196, "highest_NQR_line_MHz": 0.148}, "O1": {"Vzz_1e21_V_per_m2": 14.5, "asymmetry": 0.54, "isotope": "17O", "quadrupole_coupling_size_MHz": 8.98, "highest_NQR_line_MHz": 2.56}, "O2": {"Vzz_1e21_V_per_m2": 13.7, "asymmetry": 0.08, "isotope": "17O", "quadrupole_coupling_size_MHz": 8.47, "highest_NQR_line_MHz": 2.54}, "O3": {"Vzz_1e21_V_per_m2": -13.1, "asymmetry": 0.34, "isotope": "17O", "quadrupole_coupling_size_MHz": 8.09, "highest_NQR_line_MHz": 2.37}, "O4": {"Vzz_1e21_V_per_m2": 19.5, "asymmetry": 0.59, "isotope": "17O", "quadrupole_coupling_size_MHz": 12.0, "highest_NQR_line_MHz": 3.41}, "N": {"Vzz_1e21_V_per_m2": -10.8, "asymmetry": 0.73, "Vzz_axis": "at 34° to its shortest bond (to C)", "isotope": "14N", "quadrupole_coupling_size_MHz": 5.34, "highest_NQR_line_MHz": 4.98}}}, "structure": {"cell": {"a": 9.292, "b": 8.905, "c": 8.837, "beta": 103.11}, "sites": [["C", "2a", 0.0353, 0, 0.3871], ["C", "2a", 0.0022, 0.7742, 0.7092], ["C", "2a", 0.0503, 0.7541, 0.2335], ["C", "2a", 0.053, 0.6241, 0.7003], ["C", "2a", 0.1273, 0.8985, 0.3017], ["C", "2a", 0.1165, 0.8525, 0.797], ["C", "2a", 0.1655, 0.6429, 0.201], ["C", "2a", 0.1825, 0.9898, 0.1791], ["C", "2a", 0.1963, 0.6211, 0.7861], ["C", "2a", 0.2561, 0.8629, 0.4354], ["C", "2a", 0.2699, 0.9859, 0.5456], ["C", "2a", 0.2835, 0.605, 0.3465], ["C", "2a", 0.3099, 0.5076, 0.826], ["C", "2a", 0.333, 0.7335, 0.4551], ["C", "2a", 0.4432, 0.5354, 0.9533], ["C", "2a", 0.465, 0.7055, 0.584], ["H", "2a", 0.0083, 0.2058, 0.6836], ["H", "2a", 0.0325, 0.2784, 0.8732], ["H", "2a", 0.0333, 0.4289, 0.5571], ["H", "2a", 0.1057, 0.3166, 0.3455], ["H", "2a", 0.0896, 0.025, 0.0865], ["H", "2a", 0.112, 0.5394, 0.1504], ["H", "2a", 0.1327, 0.9685, 0.831], ["H", "2a", 0.219, 0.69, 0.1137], ["H", "2a", 0.2415, 0.0907, 0.2296], ["H", "2a", 0.243, 0.5204, 0.4181], ["H", "2a", 0.2584, 0.9227, 0.1295], ["H", "2a", 0.3801, 0.5531, 0.3167], ["H", "2a", 0.3739, 0.1931, 0.7359], ["H", "2a", 0.4551, 0.4456, 0.0396], ["H", "2a", 0.4631, 0.7707, 0.6878], ["H", "2a", 0.4756, 0.5859, 0.6116], ["H", "2a", 0.4362, 0.2387, 0.456], ["H", "2a", 0.4385, 0.6432, 1.0093], ["H", "2a", 0.4571, 1.0318, 0.0924], ["O", "2a", 0.1466, 0.0709, 0.511], ["O", "2a", 0.2346, 0.7615, 0.8453], ["O", "2a", 0.3697, 0.0193, 0.6563], ["O", "2a", 0.4045, 0.2864, 0.7946], ["N", "2a", 0.2879, 0.3847, 0.7465]], "relaxed_in": "r²SCAN+rVV10", "starting_structure": "a measured one from the Crystallography Open Database"}, "ground_state": {"method": "r²SCAN+rVV10", "program": "dft", "energy_above_hull_meV_per_atom": 224, "magnetic_order": "none"}, "notes_on_the_results": {"notes": ["By Löwdin's projections, N's p orbital along the axis of Vzz holds 1.54 electrons, and the two across it 1.05 each on average. These counts move charge from anions to cations, so they compare only between sites with like neighbours, and to about 0.03 electron. In our tests such counts followed large changes of a gradient, but not always those of about 10%.", "Where the asymmetry is near 1, Vzz's sign and axis say little.", "The remaining notes are on the crystal's structure and ground state.", "Its volume ends 7% smaller and its cell's c ends 7% shorter than in the measured structure from which it began. The calculation leaves out thermal and zero-point expansion."]}, "run_times": {"this_property": ["r²SCAN+rVV10 single point with electric field gradients (80 atoms, 60 k-points): 42 s on 16 vCPUs (Intel Xeon).", "r²SCAN+rVV10 single point (80 atoms, 60 k-points): 35 s on 16 vCPUs (AMD EPYC).", "Together these used 21 vCPU-minutes."]}}